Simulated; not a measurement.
{"formula": "K4HgP2", "space_group": "R-3m", "property": "Bader charges", "method": {"name": "r²SCAN+rVV10, with Bader's analysis of the density", "program": "our DFT code", "known_error": "In our tests on over 100 crystals, our DFT code's and VASP's mean charges of an element differed by 0.01 e in the median, and by about 0.3 e at most, in perchlorates, where our DFT code's match a calculation with all the electrons."}, "notes": ["A Bader charge is not an oxidation state: in a salt it's usually smaller, and in an alloy it also counts how the atoms share the space.", "Our own script averages the atoms' charges, and gives any maximum of the density on a bond between two like atoms of a non-metal or metalloid to those atoms.", "The values leave out spin–orbit coupling.", "The remaining notes are on the crystal's structure and ground state.", "The gap in r²SCAN+rVV10 is typically 20 to 30% too narrow, by our tests."], "values": {"mean_charges_e": {"K": 0.76, "Hg": -0.35, "P": -1.33}, "mean_basin_volumes_Å3": {"K": 25.4, "Hg": 42.1, "P": 48.2}}, "structure": {"cell": {"a": 5.606, "c": 26.972}, "sites": [["K", "6c", 0, 0, 0.2072], ["K", "6c", 0, 0, 0.3893], ["Hg", "3a", 0, 0, 0], ["P", "6c", 0, 0, 0.0885]], "relaxed_in": "r²SCAN+rVV10", "starting_structure": "a measured one from the Crystallography Open Database"}, "ground_state": {"method": "r²SCAN+rVV10", "program": "our DFT code", "energy_above_hull_meV_per_atom": 0, "magnetic_order": "none"}, "run_times": {"this_property": ["Our DFT code, r²SCAN+rVV10 single point with Bader charges (7 atoms, 196 k-points): 17 s on 4 vCPUs (AMD EPYC)."]}}